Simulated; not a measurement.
{"formula": "Mg3Ag4In", "space_group": "R-3m", "property": "orbital make-up of the electronic states", "method": {"name": "r²SCAN, with Löwdin's projections of the states", "program": "our DFT code", "known_error": "In our tests on 61 crystals, our DFT code and VASP agreed within 0.05 eV on a centre and 1 point on a share nine times in ten, but another choice of orbitals often changes a share by 10 to 60% of itself, and typically moves a centre by 0.1 eV, or by 0.3 for an early metal's d and 0.7 for a metal's p."}, "notes": ["Our DFT code projects the states on free atoms' orbitals, made orthogonal by Löwdin's method, and our own script averages over energy, so counts and shares are approximate.", "A shell's centre is the mean energy of the middle 80% of its filled states, over all its element's atoms, and its marks are the means around their 10% and 90% points. Its count includes its share of the bonds, so a formally empty shell has one too.", "Energies are from the Fermi level, and states are counted down to −12 eV, or −17 for In 5s and In 5p. A shell may have gaps between its marks, so its centre is a mean and needn't be a level. Weight in a distant band can pull a mark far out, and the centre too.", "Densities of states are of both spins, and are converged to about 5%, except beside narrow peaks and in dips. Those at the Fermi level are averaged over about 0.1 eV, so beside a steep edge they take in its tail.", "These states are calculated without spin–orbit coupling, which would split In 5p."], "caution": "Some of these results are doubtful; see the notes after them.", "values": {"filled_shells": {"Ag 4d": {"electrons_per_atom": 9.9, "centre_eV": -5.48, "lower_mark_eV": -6.2, "upper_mark_eV": -4.7}, "In 5s": {"electrons_per_atom": 1.5, "centre_eV": -6.12, "lower_mark_eV": -8.5, "upper_mark_eV": -1.6}, "In 5p": {"electrons_per_atom": 3.2, "centre_eV": -3.08, "lower_mark_eV": -6.4, "upper_mark_eV": -0.7}}, "states_at_the_fermi_level_per_eV_per_atom": 0.24, "mean_states_per_eV_per_atom_in_ranges_from_the_fermi_level": {"−1.5 to 0 eV": 0.28, "−0.3 to 0 eV": 0.26, "0 to 0.3 eV": 0.23, "0 to 1.5 eV": 0.23}, "shares_at_the_fermi_level_percent": {"In 5p": 22, "Ag 4d": 6, "In 5s": 4, "the rest": 68}, "states_at_the_fermi_level_per_eV_per_atom_of_its_element": {"Ag 4d": 0.028, "In 5s": 0.071, "In 5p": 0.42}}, "structure": {"cell": {"a": 4.697, "c": 23.087}, "sites": [["Mg", "3a", 0, 0, 0], ["Mg", "6c", 0, 0, 0.2506], ["Ag", "6c", 0, 0, 0.123], ["Ag", "6c", 0, 0, 0.3735], ["In", "3b", 0, 0, 0.5]], "relaxed_in": "r²SCAN", "starting_structure": "a calculated one from the Materials Project"}, "ground_state": {"method": "r²SCAN", "program": "our DFT code", "energy_above_hull_meV_per_atom": 0, "magnetic_order": "none"}, "notes_on_the_results": {"notes": ["Within 1.5 eV of the Fermi level the density of states, per eV and atom and averaged over about 0.1 eV, is highest (0.33) at −1.40 eV. Within 1.5 eV of the Fermi level it is lowest (0.20) at +0.90 eV.", "The rest of the states lies in shells that aren't named, such as most elements' outer s, or in no orbital, as between the atoms. At the Fermi level it is so large that the named shells are a poor description. Most metals' empty p shells aren't projected on, so their neighbours' counts and shares take in part of that weight."]}, "run_times": {"this_property": ["Our DFT code, r²SCAN single point with density of states (8 atoms, 9×9×9 k-mesh, 16×16×16 k-mesh for the density of states): 22 s on 16 vCPUs (AMD EPYC)."]}}